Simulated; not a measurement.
{"formula": "P4S4", "space_group": "C2/c", "property": "band gap", "method": {"name": "HSE06, without phonons or spin–orbit coupling, but for the values that name the coupling", "program": "dft", "known_error": ""}, "notes": ["HSE06's band edges were sought on its k-mesh, at points where the ground state's bands lie at or near their edges, and where its own levels pointed to a narrower gap. So a place that symmetry doesn't fix is usually taken from those bands, and is only rough.", "Coordinates of k are in the reciprocal axes of the conventional cell.", "The remaining notes are on the crystal's structure and ground state.", "A real form can lie above another if it is made at high pressure or temperature. DFT can also misrank two forms, as r²SCAN puts rutile above anatase, and hcp Co above bcc."], "values": {"band_gap_eV": 2.89, "gap_type": "indirect", "valence_top_at": "Γ", "conduction_bottom_at": "near k = (0, 0.57, 0)", "least_direct_gap_eV": 2.94, "least_direct_gap_at": "Γ", "band_gap_with_spin_orbit_eV": 2.89}, "structure": {"cell": {"a": 9.699, "b": 9.074, "c": 8.647, "beta": 102.92}, "sites": [["P", "8f", 0.001, 0.2011, 0.4363], ["P", "8f", 0.1523, 0.3864, 0.3727], ["S", "4e", 0, 0.05, 0.25], ["S", "4e", 0, 0.5381, 0.25], ["S", "8f", 0.1986, 0.2943, 0.166]], "relaxed_in": "r²SCAN+rVV10", "starting_structure": "a measured one from the Crystallography Open Database"}, "ground_state": {"method": "r²SCAN+rVV10", "program": "dft", "energy_above_hull_meV_per_atom": 24, "band_gap_eV": 2.17, "magnetic_order": "none"}, "notes_on_the_results": {"notes": ["Spin–orbit coupling doesn't change the gap in r²SCAN on this structure, and so is taken not to change HSE06's.", "The remaining notes are on the crystal's structure and ground state.", "The crystal lies 24 meV per atom above another structure of this formula, one built by analogy with a form of PSe, in space group P2_1/c, whose strongest bonds, judged by their lengths, form chains."]}, "run_times": {"this_property": ["HSE06 single point with band energies (16 atoms, 30 k-points, bands at 6 k-points): 15 s on 16 vCPUs (AMD EPYC).", "r²SCAN single point, 2 runs (16 atoms): 9 s (30 k-points) and 11 s (147 k-points) on 4 vCPUs.", "r²SCAN single point with band energies, 3 runs (16 atoms, 30 k-points): from 7 s (bands at 20 k-points) to 13 s (bands at 79 k-points) on 4 vCPUs, summing to 32 s.", "r²SCAN+SOC single point with band energies (16 atoms, 30 k-points, with a search for the band edges over many further k-points): 19 s on 16 vCPUs (Intel Xeon).", "Together these used 13 vCPU-minutes.", "Of these, the runs added for a study of the band edges with spin–orbit coupling (methods run: r²SCAN, r²SCAN+SOC) used 8.5 vCPU-minutes.", "A calculation may also rest on runs that weren't added for it."]}}